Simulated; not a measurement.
{"formula": "YScO3", "space_group": "P6_3/mmc", "property": "large polarons", "method": {"name": "r²SCAN, by Fröhlich's model and Feynman's solution of it, from the band masses, the Born charges and the vibrations at Γ", "program": "dft", "known_error": "In our tests on six simple semiconductors and halides, the electrons' coupling lay within 20% of the value that follows from measurements in five (listed by Devreese, arXiv:cond-mat/0004497) and was half of it in CuCl (whose measured phonon we took from memory), and holes, edges of d or f bands and compounds of Pb, Bi or Po weren't tested."}, "notes": ["Masses are in electron masses, at the polar phonons' energy from each band edge, and α is the Fröhlich coupling. The model leaves out short-range forces, which can trap a carrier whatever its α.", "The remaining notes are on the crystal's structure and ground state.", "The gap in r²SCAN is typically 20 to 30% too narrow, by our tests."], "caution": "The crystal's structure or ground state is in some doubt; see the notes after the results.", "structure": {"cell": {"a": 3.566, "c": 12.27}, "sites": [["Y", "2a", 0, 0, 0], ["Sc", "2c", "1/3", "2/3", 0.25], ["O", "2b", 0, 0, 0.25], ["O", "4f", "1/3", "2/3", 0.0825]], "relaxed_in": "r²SCAN", "starting_structure": "a calculated one from the Materials Project"}, "values": {"electron_frohlich_coupling": null, "electron_polaron_binding_meV": null, "electron_polaron_mass_m_e": null, "hole_frohlich_coupling": null, "hole_polaron_binding_meV": null, "hole_polaron_mass_m_e": null, "mean_longitudinal_polar_phonon_meV": 69}, "ground_state": {"method": "r²SCAN", "program": "dft", "energy_above_hull_meV_per_atom": 37, "magnetic_order": "none"}, "notes_on_the_results": {"notes": ["ε∞ is 3.95 and ε₀ is 20.1, and 1/ε∞ − 1/ε₀, as a mean over directions, is 0.199. The longitudinal polar modes that screen most lie between 41 and 86 meV.", "Electrons, at K: the conductivity mass is 0.90, and α uses ⟨√m⟩² = 1.4, over 2 bands. Summed over the polar modes, α is 3.48, and with a mean phonon of 68 meV the length √(ħ/2mω) is 6.4 Å. The polaron is bound by 249 meV, and its mass is 3.2. With the band's anisotropy, the coupling is taken to add to the polaron's mass as α = 4.79 would in a round band. The bands' mixing, which is left out, would make the polaron heavier. By direction and band, the masses run from about 0.53 to 74 or more, so one mass stands for them only roughly. None of these numbers for the electrons counts as a value, since in some directions their band turns back short of the energy at which its mass is fitted, which can make the conductivity mass several times too light.", "Holes, at K: the conductivity mass is 1.4, and α uses ⟨√m⟩² = 1.4. Summed over the polar modes, α is 3.42, and with a mean phonon of 70 meV the length √(ħ/2mω) is 6.2 Å. The polaron is bound by 249 meV, and its mass is 3.1. None of these numbers for the holes counts as a value, since in r²SCAN another valley at Γ, or a flat stretch of the band, lies within 0.05 eV of their edge, and the model leaves that out.", "The remaining notes are on the crystal's structure and ground state.", "Another structure of this formula, one from the Materials Project in space group Pnma, lies 21 meV per atom below the crystal."]}, "run_times": {"this_property": ["r²SCAN DFPT Γ-point phonons, permittivity and Born charges with their ground state (10 atoms, 98 k-points, further k-points of its own for the field's response): 20 s on 16 vCPUs (AMD EPYC).", "r²SCAN single point with band energies, 5 runs (10 atoms, 98 k-points): from 7 s (bands at 13 k-points) to 13 s (bands at 57 k-points) on 4 vCPUs (AMD EPYC), summing to 45 s.", "Together these used 8.3 vCPU-minutes."]}}